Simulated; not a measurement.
{"formula": "KCo(CO3)(PO4)", "space_group": "P-1", "property": "magnetic ground state among collinear orders", "method": {"name": "r²SCAN+U (U = 2.3 eV on Co)", "program": "dft", "known_error": "On oxides and halides with a U in our tests, it told rightly whether a magnet has a net moment or is an antiferromagnet in 158 of 184, missed measured ordered moments by 0.3 μB on average, and gave an order to 10 of 11 that really have none. Its competing phases and elements may have used any of our builds. Put on one zero, their energies agreed within 0.13 meV per atom in nine of ten, but about one magnetic run in fifty ended in another state."}, "notes": ["The moments are spins alone, and a site's is that within a sphere whose radius is about 0.4 of its atom's shortest bond.", "A label such as O2 counts that element's sites, in the structure's order.", "In our tests on oxides, the gap in r²SCAN with a U missed measured ones by 0.5 eV on average, and was about as often too wide as too narrow.", "With a U, an order of the d orbitals can distort a crystal far more than it really does."], "caution": "Some of these results are doubtful; see the notes after them.", "structure": {"cell": {"a": 4.833, "b": 5.934, "c": 9.511, "alpha": 86.27, "beta": 80.69, "gamma": 86.59}, "sites": [["K", "2i", 0.1108, 0.2762, 0.3238], ["Co", "2i", 0.2695, 0.256, 0.8464], ["C", "2i", 0.4651, 0.2388, 0.6073], ["P", "2i", 0.3057, 0.7425, 0.9398], ["O", "2i", 0.1051, 0.6754, 0.0743], ["O", "2i", 0.1986, 0.2835, 0.654], ["O", "2i", 0.1996, 0.9498, 0.8537], ["O", "2i", 0.3362, 0.5605, 0.8258], ["O", "2i", 0.3997, 0.226, 0.0261], ["O", "2i", 0.4027, 0.805, 0.2824], ["O", "2i", 0.4245, 0.7617, 0.5177]], "relaxed_in": "r²SCAN+U (U = 2.3 eV on Co)", "starting_structure": "a calculated one from the Materials Project"}, "values": {"magnetic_order": "ferromagnetic", "kind_of_order_is_decided_in_this_method": false, "net_moment_μB_per_formula_unit": 1.0, "magnetisation_T": 0.087, "site_moments_μB": {"Co": 1.13, "O2": -0.06, "O6": -0.05}, "list_of_orders_from_another_structure_or_filling": [{"order": "spins opposed in half of the Co–Co pairs at 4.73 Å, none at 4.88 Å and half at 7.23 Å", "energy_meV_per_magnetic_atom": -4.1}, {"order": "spins opposed in half of the Co–Co pairs at 4.73 Å, all at 4.88 Å and half at 7.23 Å", "energy_meV_per_magnetic_atom": -3.2}, {"order": "spins opposed in all of the Co–Co pairs at 4.73 Å, none at 4.88 Å and all at 7.23 Å", "energy_meV_per_magnetic_atom": -0.8}, {"order": "spins opposed in all of the Co–Co pairs at 4.73 Å, none at 4.88 Å and none at 7.23 Å", "energy_meV_per_magnetic_atom": -0.8}, {"order": "parallel spins", "energy_meV_per_magnetic_atom": 0}]}, "ground_state": {"method": "r²SCAN+U", "program": "dft", "energy_above_hull_meV_per_atom": 55}, "notes_on_the_results": {"notes": ["By their coarse meshes of k-points, the list's energies can be several meV off.", "The runs in the list of orders had another structure, spin state or filling of the orbitals than the ground state, so their energies don't measure the coupling of its spins.", "The crystal's relaxation began in space group P2_1 with 22 atoms in the primitive cell, and didn't keep that symmetry.", "The magnetic order is undecided, since the lowest states are too close to rank with confidence. One of them has opposed spins and no net moment, and the values are for another.", "This is the lowest state found from 21 collinear starts. The list's distances and energies, per Co, are from rougher runs with fewer k-points, on the structure to which parallel spins first relaxed. With the two compared states relaxed and with the full k-points, the best other state lies within 0.1 meV per Co of it. The gap depends on the order: in r²SCAN+U and on the same k-points, another state, with opposed spins and no net moment, has a gap that is 0.36 eV wider. The list leaves out further states, from −0.6 up.", "Parallel spins gain 85 meV per Co by a distortion that changes the crystal's symmetry, to which an opposed order led, and the comparison allows for that.", "The electrons with a U may settle in several states, and this is the lowest that a search found in this cell. The orbitals with a U have less symmetry than the starting structure, and the atoms were free to follow. A run that starts from free atoms' orbitals, with high parallel spins, ends instead in a metal with moments of 2.6 μB. That lies 54 meV per atom above the lowest state that a search of the orbitals finds, with both on a starting guess that a learned potential had relaxed and DFT hadn't."]}}